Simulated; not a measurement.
{"formula": "Cr2Se3", "space_group": "P-31c", "property": "orbital make-up of the electronic states", "method": {"name": "r²SCAN, with Löwdin's projections of the states", "program": "our DFT code", "known_error": "In our tests on 61 crystals, our DFT code and VASP agreed within 0.05 eV on a centre and 1 point on a share nine times in ten, but another choice of orbitals often changes a share by 10 to 60% of itself, and typically moves a centre by 0.1 eV, or by 0.3 for an early metal's d and 0.7 for a metal's p."}, "notes": ["Our DFT code projects the states on free atoms' orbitals, made orthogonal by Löwdin's method, and our own script averages over energy, so counts and shares are approximate.", "A shell's centre is the mean energy of the middle 80% of its filled states, over all its element's atoms, and its marks are the means around their 10% and 90% points. Its count includes its share of the bonds, so a formally empty shell has one too.", "Energies are from the Fermi level, and states are counted down to −17 eV. A shell may have gaps between its marks, so its centre is a mean and needn't be a level. Weight in a distant band can pull a mark far out, and the centre too.", "Densities of states are of both spins, and are converged to about 5%, except beside narrow peaks and in dips. Those at the Fermi level are averaged over about 0.1 eV, so beside a steep edge they take in its tail.", "The rest of the states lies in shells that aren't named, such as most elements' outer s, or in no orbital, as between the atoms. Most metals' empty p shells aren't projected on, so their neighbours' counts and shares take in part of that weight.", "These states are calculated without spin–orbit coupling, which would split Se 4p.", "The remaining notes are on the crystal's structure and ground state.", "r²SCAN can give a metal moments that are too large, or that the real one lacks, and can choose the wrong order.", "r²SCAN's large moments on Cr made several metals' volumes over 5% too large in our tests."], "caution": "The crystal's structure or ground state is in some doubt; see the notes after the results.", "values": {"filled_shells": {"Cr 3d": {"electrons_per_atom": 4.7, "centre_eV": -2.39, "lower_mark_eV": -4.9, "upper_mark_eV": -1.0}, "Se 4p": {"electrons_per_atom": 4.6, "centre_eV": -3.12, "lower_mark_eV": -5.1, "upper_mark_eV": -1.0}}, "states_at_the_fermi_level_per_eV_per_atom": 0.036, "mean_states_per_eV_per_atom_in_ranges_from_the_fermi_level": {"−1.5 to 0 eV": 0.62, "−0.3 to 0 eV": 0.13, "0 to 0.3 eV": 0.042, "0 to 1.5 eV": 0.23}, "shares_at_the_fermi_level_percent": {"Se 4p": 68, "Cr 3d": 28, "the rest": 5}, "states_at_the_fermi_level_per_eV_per_atom_of_its_element": {"Cr 3d": 0.025, "Se 4p": 0.041}}, "structure": {"cell": {"a": 6.333, "c": 11.788}, "sites": [["Cr", "2b", 0, 0, 0], ["Cr", "2c", "1/3", "2/3", 0.25], ["Cr", "4f", "1/3", "2/3", 0.5131], ["Se", "12i", 0.0155, 0.3415, 0.1191]], "relaxed_in": "r²SCAN", "starting_structure": "a calculated one from the Materials Project"}, "ground_state": {"method": "r²SCAN", "program": "our DFT code", "energy_above_hull_meV_per_atom": 0, "magnetic_order": "ferromagnetic"}, "notes_on_the_results": {"notes": ["Within 1.5 eV of the Fermi level the density of states, per eV and atom and averaged over about 0.1 eV, is highest (1.14) at the lower end of that range. Within 1.5 eV of the Fermi level it is lowest (0.029) at +0.05 eV.", "The remaining notes are on the crystal's structure and ground state.", "The gap depends on the magnetic order: on the k-points of the final runs in r²SCAN, an order with opposed spins at +14.6 meV per Cr has a gap of about 0.3 eV, where the given order has none.", "The ground state's bands, in r²SCAN, touch or overlap only slightly, and that functional can close a real gap."]}, "run_times": {"this_property": ["Our DFT code, r²SCAN single point with density of states (20 atoms, 147 k-points, 864-point k-mesh for the density of states, spin-polarised): 94 s on 16 vCPUs (AMD EPYC)."]}}